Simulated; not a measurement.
{"formula": "YBO3", "space_group": "Ama2", "property": "electric field gradients and quadrupole couplings", "method": {"name": "r²SCAN", "program": "dft", "known_error": "In our tests on 74 crystals, 83 quadrupole couplings of various elements lay typically 10% from the measured ones, and within 25% four times in five, though small ones can be far off."}, "notes": ["The gradients are for atoms at rest. Vzz is the tensor's principal value of largest size. A coupling is the size of eQVzz/h, for the isotope's tabulated quadrupole moment Q (Stone, IAEA, INDC(NDS)-0833, 2021). A site's number counts its element's sites in the structure's order.", "The remaining notes are on the crystal's structure and ground state.", "The gap in r²SCAN is typically 20 to 30% too narrow, by our tests."], "caution": "Some of these results are doubtful; see the notes after them.", "values": {"sites": {"Y": {"Vzz_1e21_V_per_m2": -11.1, "asymmetry": 0.91}, "B": {"Vzz_1e21_V_per_m2": 2.72, "asymmetry": 0.03, "Vzz_axis": "at 88° to its shortest bond (to O)", "isotope": "11B", "quadrupole_coupling_size_MHz": 2.67, "highest_NQR_line_MHz": 1.33}, "O1": {"Vzz_1e21_V_per_m2": -4.34, "asymmetry": 0.88, "isotope": "17O", "quadrupole_coupling_size_MHz": 2.69, "highest_NQR_line_MHz": 0.725}, "O2": {"Vzz_1e21_V_per_m2": -6.47, "asymmetry": 0.77, "isotope": "17O", "quadrupole_coupling_size_MHz": 4.01, "highest_NQR_line_MHz": 1.1}}}, "structure": {"cell": {"a": 8.481, "b": 6.446, "c": 4.325}, "sites": [["Y", "4a", 0, 0, 0], ["B", "4b", 0.25, 0.1377, 0.4349], ["O", "4b", 0.25, 0.0743, 0.1334], ["O", "8c", 0.104, 0.1703, 0.5681]], "relaxed_in": "r²SCAN", "starting_structure": "a calculated one from the Materials Project"}, "ground_state": {"method": "r²SCAN", "program": "dft", "energy_above_hull_meV_per_atom": 86, "magnetic_order": "none"}, "notes_on_the_results": {"notes": ["Among the atoms of B, Vzz lies along 2 different directions.", "By Löwdin's projections, B's p orbital along the axis of Vzz holds 0.54 electrons, and the two across it 0.65 each on average. These counts move charge from anions to cations, so they compare only between sites with like neighbours, and to about 0.03 electron. In our tests an imbalance of under 0.2 electron followed the gradient poorly.", "Where the asymmetry is near 1, Vzz's sign and axis say little.", "The remaining notes are on the crystal's structure and ground state.", "The crystal lies 86 meV per atom above another structure of this formula, one from the Materials Project in space group Cmcm."]}, "run_times": {"this_property": ["r²SCAN single point with electric field gradients (10 atoms, 288 k-points): 18 s on 4 vCPUs (Intel Xeon).", "r²SCAN single point (10 atoms, 288 k-points): 26 s on 4 vCPUs (Intel Xeon).", "Together these used 2.9 vCPU-minutes."]}}